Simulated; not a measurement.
{"formula": "RbCeBe2Cl8", "space_group": "R-3", "property": "effective masses", "method": {"name": "r²SCAN+U without spin–orbit coupling or phonons, as the bare bands' conductivity masses, averaged over each edge's carriers at 300 K", "program": "The DFT code and BoltzTraP2 26.3.1"}, "notes": ["A carrier's mass is the harmonic mean over directions.", "The distance to the next band is the least at one k-point, among the states within 0.1 eV of the edge.", "A density-of-states mass is that of one band with both spins which would hold as many carriers.", "The moments are held in their order, which a real crystal may have lost at 300 K. Another order, even of nearly the same energy, can halve or double a heavy mass.", "Values are capped at 50 mₑ. A heavier mass is only rough, and the interpolation's noise can make it far too light.", "These masses can depend strongly on the U, and with the same U two codes differed by a quarter in one of our tests. Real carriers in such a crystal may hop as small polarons, which are left out.", "Coordinates of k are in the reciprocal axes of the conventional cell.", "The remaining notes are on the crystal's structure and ground state.", "In our tests on UO₂, CeO₂ and CeF₃, the gap in r²SCAN+U was about 1 to 3 eV too narrow (against the measured gaps in Chen and Kaltsoyannis, J. Phys. Chem. C 126, 11426, 2022; Lukens et al., Chemical Science, 2023; and Itoh et al., Journal of Luminescence, 2009).", "r²SCAN+U can choose the wrong magnetic order, or give one to a crystal that really has none."], "caution": "Some of these results are doubtful; see the notes after them.", "values": {"electron_mass_mₑ": "over 50", "electron_masses_by_direction_mₑ": {"in the ab plane": "over 50", "along c": "over 50"}, "electron_density_of_states_mass_mₑ": 27, "effective_density_of_conduction_states_at_300_K_per_cm3": 3.5e+21, "conduction_bottom_at": "zone-boundary point k = (0.5, 0, 0.5)", "distance_to_the_next_conduction_band_of_its_spin_eV": 0.0, "distance_to_the_conduction_bottom_of_the_other_spin_eV": 0.86, "hole_mass_mₑ": "over 50", "hole_masses_by_direction_mₑ": {"in the ab plane": "over 50", "along c": "over 50"}, "hole_density_of_states_mass_mₑ": 22, "effective_density_of_valence_states_at_300_K_per_cm3": 2.7e+21, "valence_top_at": "zone-boundary point k = (0, 0, 1.5)", "distance_to_the_next_valence_band_of_its_spin_eV": 0.75, "distance_to_the_valence_top_of_the_other_spin_eV": 0.76}, "structure": {"cell": {"a": 6.263, "c": 27.851}, "sites": [["Rb", "3a", 0, 0, 0], ["Ce", "3b", 0, 0, 0.5], ["Be", "6c", 0, 0, 0.2532], ["Cl", "6c", 0, 0, 0.3225], ["Cl", "18f", 0.0159, 0.3156, 0.774]], "relaxed_in": "r²SCAN+U (U = 1 eV on Ce)", "starting_structure": "a calculated one from the Alexandria database"}, "ground_state": {"method": "r²SCAN+U", "program": "dft", "energy_above_hull_meV_per_atom": 46, "magnetic_order": "ferromagnetic", "kind_of_order_is_decided_in_this_method": false}, "notes_on_the_results": {"notes": ["Electrons, whose edge lies at the zone-boundary point k = (0.5, 0, 0.5): 82 mₑ in the ab plane and 5200 along c, with a harmonic mean of 120. Their density-of-states mass, that of one band with both spins which would hold as many carriers as all their valleys do, is 26.8 mₑ. At the edge's own wavevector, the next band of its spin lies 0.03 eV higher. Among the states within 0.1 eV of the edge, that vertical distance falls to zero. The other spin's edge lies about 0.86 eV higher.", "The valence band comes within 0.02 eV of its top at the zone-boundary point k = (0.5, 0, 0.5) too.", "Holes, whose edge lies at the zone-boundary point k = (0, 0, 1.5): 2300 mₑ in the ab plane and 96000 along c, with a harmonic mean of 3500. Their band comes within 0.02 eV of that edge at the zone-boundary point k = (0.5, 0, 0.5), where the gap counts as direct. Their density-of-states mass, that of one band with both spins which would hold as many carriers as all their valleys do, is 22.5 mₑ. At the edge's own wavevector, the next band of its spin lies 0.87 eV lower. Among the states within 0.1 eV of the edge, that vertical distance falls to about 0.75 eV. The other spin's edge lies about 0.76 eV lower.", "HSE06 puts the valence top near k = (0.2, 0.4, 1), so the holes' masses may differ from these.", "The gap of these bands, 2.15 eV, is well under HSE06's, 4.81, so their edges may be other states than the real ones, or have other shapes.", "The conduction band may be cerium's 4f, which r²SCAN misplaces.", "The interpolation failed our checks on a uniform k-mesh of 196 points, so these masses are from one of 500, with any finer points near the band edges.", "The remaining notes are on the crystal's structure and ground state.", "The magnetic order is undecided, since the lowest states are too close to rank with confidence."], "on_the_method": {"known_error": "We have no test on magnets or on bands as narrow as its electrons' and holes', whose masses depend strongly on the functional and the U, and whose real carriers often hop as small polarons."}}, "run_times": {"this_property": ["r²SCAN+U single point with band energies, 9 runs (12 atoms, 196 k-points, spin-polarised): from 27 s (bands at 100 k-points) to 97 s (bands at 320 k-points) on 16 vCPUs, summing to 9.0 min.", "BoltzTraP2, band interpolation and Boltzmann transport, 2 runs (12 atoms, 4 bands): 4 s (35 irreducible k-points) and 4 s (146 irreducible k-points) on 4 vCPUs (Intel Xeon).", "Together these used 2.4 vCPU-hours."]}}